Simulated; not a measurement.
{"formula": "Ca2MnGaO5", "space_group": "Ima2", "property": "Bader charges", "method": {"name": "r²SCAN+U (U = 1.7 eV on Mn), with Bader's analysis of the density", "program": "our DFT code", "known_error": "In our tests on over 100 crystals, our DFT code's and VASP's mean charges of an element differed by 0.01 e in the median, and by about 0.3 e at most, in perchlorates, where our DFT code's match a calculation with all the electrons."}, "notes": ["Sites are numbered by element in the order of the structure's list, and are given only where an element's atoms differ by 0.05 e or more.", "A Bader charge is not an oxidation state: in a salt it's usually smaller, and in an alloy it also counts how the atoms share the space.", "Our own script averages the atoms' charges, and gives any maximum of the density on a bond between two like atoms of a non-metal or metalloid to those atoms.", "Electrons between the atoms, as in an electride, count as an atom's unless the density has a maximum there.", "The remaining notes are on the crystal's structure and ground state.", "r²SCAN+U can choose the wrong magnetic order, or give one to a crystal that really has none."], "caution": "The crystal's structure or ground state is in some doubt; see the notes after the results.", "structure": {"cell": {"a": 14.937, "b": 5.555, "c": 5.318}, "sites": [["Ca", "8c", 0.1091, 0.0272, 0], ["Mn", "4a", 0, 0, 0.4882], ["Ga", "4b", 0.25, 0.5678, 0.031], ["O", "4b", 0.25, 0.6228, 0.3836], ["O", "8c", 0.0134, 0.7459, 0.2398], ["O", "8c", 0.1438, 0.0719, 0.4512]], "relaxed_in": "r²SCAN+U (U = 1.7 eV on Mn)", "starting_structure": "a calculated one from the Materials Project"}, "values": {"mean_charges_e": {"Ca": 1.6, "Mn": 1.8, "Ga": 1.87, "O": -1.37}, "charges_of_unlike_sites_e": {"O1": -1.4, "O2": -1.34, "O3": -1.39}, "mean_basin_volumes_Å3": {"Ca": 11.6, "Mn": 7.6, "Ga": 9.2, "O": 14.0}}, "ground_state": {"method": "r²SCAN+U", "program": "our DFT code", "energy_above_hull_meV_per_atom": 0, "magnetic_order": "ferromagnetic", "kind_of_order_is_decided_in_this_method": false}, "notes_on_the_results": {"notes": ["The remaining notes are on the crystal's structure and ground state.", "The gap depends on the magnetic order: on the k-points of the final runs in r²SCAN+U, an order with opposed spins at +12.6 meV per Mn has a gap of about 1.3 eV, where the given order has none.", "The crystal comes out as a metal with its U, which suits insulators: a U favours moments, and an order of charges or orbitals that would open a gap can be missed."]}, "run_times": {"this_property": ["Our DFT code, r²SCAN+U single point with Bader charges (18 atoms, 480 k-points, spin-polarised): 76 s on 16 vCPUs (AMD EPYC)."]}}